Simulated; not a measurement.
{"formula": "Ba5Mn3O12F", "space_group": "P6_3/m", "property": "surface energy and band edges", "of": {"face": "(1 0 -1 1)", "termination": "half a plane of O, with Ba at 0.38 Å, half a plane of O at 0.90 Å and O at 1.01 Å beneath it as cut"}, "method": {"name": "r²SCAN+U (U = 1.7 eV on Mn) on a slab, with HSE06 for the band edges that are marked so", "program": "dft", "known_error": "Magnets with a gap are untested, and on ten faces of other crystals ionisation energies were on average 0.8 eV too low in r²SCAN and 0.4 eV off in HSE06, and up to 1.7 and 1.1 too low. No slab in those tests had a U."}, "notes": ["The slab was started in the crystal's magnetic order, and no other was tried at the face.", "The band edges are the crystal's own, and leave out the face's states in the gap.", "The moments are sizes, for each element's outermost atoms, however deep those lie. Each is within a sphere whose radius is about 0.4 of its atom's shortest bond, so a change in that bond at the face changes the value by that alone.", "The cut isn't flat, but goes round some atoms.", "The cut breaks 12.9 Ba–O (2.73 to 2.88 Å) and 1.6 Ba–F (2.58 Å) bonds per nm², for the two new faces together.", "In the slab's middle, the orbitals that have a U started from the crystal's own filling. Near its faces they went on from a thinner slab's, which had started from that too. The free atoms were slightly shaken. The outer ions' other fillings weren't searched, and one may lie lower.", "The slab is bare and stoichiometric. A learned potential (PET-OMat) chose its cut and starting positions, from which r²SCAN+U relaxed it, with its middle held. A reconstruction may have been missed.", "The remaining notes are on the crystal's structure and ground state.", "In our tests on oxides, the gap in r²SCAN with a U missed measured ones by 0.5 eV on average, and was about as often too wide as too narrow.", "r²SCAN+U can choose the wrong magnetic order, or give one to a crystal that really has none."], "caution": "Some of these results are doubtful; see the notes after them.", "structure": {"cell": {"a": 10.369, "c": 7.874}, "sites": [["Ba", "4f", "1/3", "2/3", 0.0013], ["Ba", "6h", 0.2566, 0.0166, 0.25], ["Mn", "6h", 0.0335, 0.6325, 0.25], ["O", "6h", 0.1248, 0.5351, 0.25], ["O", "6h", 0.4811, 0.3276, 0.25], ["O", "12i", 0.0919, 0.7449, 0.0781], ["F", "2a", 0, 0, 0.25]], "relaxed_in": "r²SCAN+U (U = 1.7 eV on Mn)", "starting_structure": "a calculated one from the Materials Project", "slab": {"atoms": 126, "thickness_A": 17.8, "surface_cell": {"a": 10.37, "b": 13.02, "gamma": 66.5}}}, "values": {"surface_energy_J_per_m2": 0.57, "ionisation_energy_eV": 4.58, "electron_affinity_eV": 2.36, "ionisation_energy_hse06_eV": 5.53, "electron_affinity_hse06_eV": 1.89, "gap_at_face_eV": 1.98, "filled_surface_states_above_valence_top_eV": 0.24, "tensile_surface_stress_averaged_over_directions_N_per_m": 0.2, "outer_atoms_move_out_from_slab_middle_A": {"O": -0.12}, "moment_within_spheres_of_topmost_atoms_μB": {"Mn": 1.52}, "their_moment_within_spheres_in_the_crystal_μB": {"Mn": 1.54}}, "ground_state": {"method": "r²SCAN+U", "program": "dft", "energy_above_hull_meV_per_atom": 0, "magnetic_order": "ferrimagnetic", "kind_of_order_is_decided_in_this_method": false}, "notes_on_the_results": {"notes": ["Relaxing forms new Ba–F bonds of 2.67 Å in place of severed ones.", "It moves F atoms by up to 1.5 Å, so the values are of a face that has rearranged, and may no longer end as it was cut.", "In HSE06 the crystal and the slab may have their open shells in different states, so its band edges are less sure.", "The remaining notes are on the crystal's structure and ground state.", "The magnetic order is undecided, since the lowest states are too close to rank with confidence."]}, "run_times": {"this_property": ["The learned potential PET-OMat, first guess at the structure, which DFT may not use (42 atoms): 14 s on 4 vCPUs (AMD EPYC).", "The learned potential PET-OMat, screening and relaxations of candidate slabs, 4 runs: from 97 s (at most 96 atoms, 1 face) to 16 min (at most 200 atoms, 8 faces) on 16 vCPUs (AMD EPYC), summing to 28 min.", "r²SCAN+U relaxation in a fixed cell, 6 runs (spin-polarised): from 78 s (42 atoms, 16 k-points, 6 steps) to 9.3 min (126 atoms, 4 k-points, cell with vacuum, 6 steps) on 16 vCPUs (Intel Xeon), summing to 31 min.", "r²SCAN+U single point, 12 runs (spin-polarised): from 41 s (42 atoms, 18 k-points) to 28 min (126 atoms, 6 k-points, cell with vacuum) on 16 vCPUs (Intel Xeon), summing to 78 min.", "r²SCAN+U single point (126 atoms, 42 k-points, spin-polarised, cell with vacuum): 43 min on 32 vCPUs (Intel Xeon).", "r²SCAN+U single point with band energies, 3 runs (spin-polarised): from 48 s (42 atoms, 12 k-points, bands at 1 k-point) to 15 min (126 atoms, 4 k-points, bands at 14 k-points, cell with vacuum) on 16 vCPUs (Intel Xeon), summing to 27 min.", "HSE06 single point with band energies (42 atoms, 12 k-points, bands at 1 k-point, spin-polarised): 83 s on 32 vCPUs (Intel Xeon).", "HSE06 single point, 2 runs (84 atoms, spin-polarised, cell with vacuum): 1.9 h (2 k-points) and 3.8 h (4 k-points) on 32 vCPUs (Intel Xeon).", "r²SCAN+U single point, out of memory (126 atoms, 42 k-points, spin-polarised, cell with vacuum): 13 min on 32 vCPUs (Intel Xeon).", "Together these used 257 vCPU-hours.", "These runs were for 4 cuts of its faces together."]}}